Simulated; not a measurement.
{"formula": "NaSbS2", "space_group": "C2/c", "property": "point defect", "of": {"defect": "Na on Sb's site"}, "method": {"name": "DD-RSH-CAM supercell at one k-point, with the atoms held where r²SCAN left them after a search in PBEsol, and corrected for its size", "program": "VASP 6.6.1, with our DFT code for the band gap and the permittivities, our DFT code for the step to the valence-band top, and pydefect 0.10.1 for the correction", "known_error": "This sort of defect wasn't checked systematically, but donors' levels deeper than 0.1 eV were 0.4 eV from measured ones on average, and anion vacancies' 0.2 eV. Any check of this hybrid's levels against measurement, here or in the notes, used r²SCAN's step from the supercell's highest filled level to the valence-band top. None was repeated with the hybrid's own step, which is used here. That step is calculated in our DFT code, and is taken to be the same in VASP."}, "notes": ["Charges from 0 to −2 were calculated, in a supercell of 48 atoms whose images lie 10.8 Å apart. There, at one mean-value k-point, away from Γ, VASP relaxed nine defect structures with PBEsol, and then, with r²SCAN, the best at each charge that the defect held. A relaxation stops, often at its first step in the second functional, once it is predicted to gain under 4 meV more in the first or 8 meV in the second, and that gain is counted. One that runs out of steps may have up to 50 meV left. The size correction (after Kumagai and Oba) uses a static permittivity of 9 to 54 by axis.", "This Na has no valence electron left to give once the defect's charge is −2, so at 0 the further holes are on the host's atoms. Only the nearest neighbours are listed, so longer bonds may be left out.", "The remaining notes are on the crystal's structure and ground state.", "The gap in r²SCAN is typically 20 to 30% too narrow, by our tests."], "structure": {"cell": {"a": 8.285, "b": 8.328, "c": 6.863, "beta": 124.58}, "sites": [["Na", "4e", 0, 0.1343, 0.25], ["Sb", "4e", 0, 0.6015, 0.25], ["S", "8f", 0.2213, 0.4114, 0.2407]], "relaxed_in": "r²SCAN", "starting_structure": "a measured one from the Crystallography Open Database"}, "values": {"host_band_gap_eV": 1.82, "stable_charges": [0, -2], "further_charges_may_be_stable": true, "transition_levels": [{"charges": "0/-2", "above_valence_band_eV": null, "below_conduction_band_eV": null}]}, "ground_state": {"method": "r²SCAN", "program": "our DFT code", "energy_above_hull_meV_per_atom": 0, "magnetic_order": "none"}, "notes_on_the_results": {"notes": ["VASP then ran DD-RSH-CAM on two of the defect's structures and on the perfect cell, with the atoms held. Those are the states that were stable in r²SCAN or might become so, and the hybrid hasn't tested any other charge. The valence-band top is the perfect cell's highest level, moved by DD-RSH-CAM's own step from its k-point to the true top, and the gap of 1.8 eV is DD-RSH-CAM's by our DFT code. These values leave out spin–orbit coupling, which narrows the ground state's gap by 0.05 eV. The step from the perfect cell's highest filled level to the valence-band top is 0.33 eV, by two DD-RSH-CAM runs in our DFT code on r²SCAN's structures: the perfect supercell at its one k-point, and the crystal's own cell on a k-mesh. Having only one k-point shifts that level, usually downwards through the exact exchange, and counting the step from it cancels that error. DD-RSH-CAM's share of exact exchange falls from 100% at short range to 15% at long range, which is the inverse of the crystal's electronic permittivity, and is half way between at 0.4 Å.", "As the Fermi level rises through the gap, the defect's charge goes from 0 to −2. No positive state was found to be stable in the gap.", "At a charge of −2, it has 5 S at 2.73 to 3.26 Å, where Sb had 5 S at 2.45 to 3.44 Å. At a charge of 0, it has 6 S at 2.74 to 2.96 Å, where Sb had 4 S at 2.45 to 2.78 Å, and lies 0.7 Å off the site, and 2 S atoms have moved 0.8 to 0.9 Å off their sites, and two S have formed a bond of 2.09 Å.", "No run was made at a positive charge, since the search stops where PBEsol shows no level of the defect's own for more holes, so such a state isn't ruled out.", "With two or more holes, this defect may have a lower structure than the search found, since the atoms around it can then bond or move in more ways than were tried. So the values that this is likeliest to change aren't given, and the others are for the structures that were found.", "The remaining notes are on the crystal's structure and ground state.", "The crystal's relaxation began in space group P-1 with 8 atoms in the primitive cell, and ended within 0.03 Å of the higher symmetry of space group C2/c."]}, "run_times": {"this_property": ["Our DFT code, r²SCAN DFPT permittivity and Born charges with their ground state (8 atoms, 150 k-points, 448-point k-mesh for the density and further k-points of its own for the field's response): 2.5 min on 16 vCPUs (AMD EPYC).", "Our DFT code, RPA@r²SCAN dielectric matrix at one q-point with its ground state (8 atoms, 4 k-points, 813 empty bands, 150 eV screening cutoff): 19 s on 16 vCPUs (AMD EPYC).", "Our DFT code, DD-RSH-CAM single point (8 atoms, 100 k-points): 2.0 min on 16 vCPUs (AMD EPYC).", "Our DFT code, DD-RSH-CAM's screened stand-in single point with band energies (8 atoms, 100 k-points, bands at 2 k-points): 2.7 min on 16 vCPUs (Intel Xeon).", "Our DFT code, r²SCAN single point, 2 runs (8 atoms): 5 s (4×4×4 k-mesh) and 21 s (240 k-points) on 4 vCPUs (Intel Xeon 6975P-C).", "Our DFT code, r²SCAN single point with band energies, 2 runs (8 atoms): 7 s (100 k-points, bands at 4 k-points) and 15 s (4×4×4 k-mesh, bands at 198 k-points) on 4 vCPUs (Intel Xeon 6975P-C).", "Our DFT code, HSE06 single point with band energies (8 atoms, 100 k-points, bands at 2 k-points): 1.7 min on 16 vCPUs (AMD EPYC).", "Our DFT code, r²SCAN DFPT Γ-point phonons, permittivity and Born charges with their ground state (8 atoms, 150 k-points, 448-point k-mesh for the density and further k-points of its own for the field's response): 2.0 min on 16 vCPUs (AMD EPYC).", "pydefect, finite-size charge corrections, 8 runs: 2 to 4 s each on 4 vCPUs (AMD EPYC), summing to 22 s.", "Our DFT code, DD-RSH-CAM single point of the perfect supercell for the step to the valence-band top (48 atoms, 1 k-point): 12 s on 16 vCPUs (Intel Xeon).", "Our DFT code, DD-RSH-CAM single point with band edges for the step to the valence-band top (8 atoms, 125 k-points): 26 s on 16 vCPUs (Intel Xeon).", "Its runs, timed or not, include those on the perfect crystal, and the semilocal search for the defect's structures."]}}